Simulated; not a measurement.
{"formula": "RuIr3O8", "space_group": "Immm", "property": "pair of antisites", "of": {"defect": "Ir and Ru on each other's sites", "charge": 0}, "method": {"name": "r²SCAN supercell, relaxed in a fixed cell", "program": "dft", "known_error": "It wasn't checked against measurement; in seven tests a larger cell changed it by up to 0.34 eV, and may change it by more where the two atoms aren't neighbours or leave their sites."}, "notes": ["Those differ slightly, which adds to the error of any difference between the runs, and can by itself fail a check.", "Two nearby atoms of unlike elements, from among Ir and Ru, were exchanged in a ferromagnetic supercell of 96 atoms that repeats every 11.0 Å, and all atoms were relaxed in the fixed cell.", "An element's sites are numbered in the order in which the structure lists them.", "The values leave out spin–orbit coupling.", "The remaining notes are on the crystal's structure and ground state.", "Without a U, r²SCAN can turn an insulating oxide or halide with moments into a metal.", "The magnetic orders were compared without spin–orbit coupling, which is strong on Ru, and can change which is lowest.", "r²SCAN can give a metal moments that are too large, or that the real one lacks, and can choose the wrong order."], "structure": {"cell": {"a": 6.301, "b": 6.342, "c": 6.346}, "sites": [["Ru", "2a", 0, 0, 0], ["Ir", "2b", 0, 0.5, 0.5], ["Ir", "4f", 0.2509, 0.5, 0], ["O", "4i", 0, 0, 0.3077], ["O", "4j", 0.5, 0, 0.3081], ["O", "8n", 0.2493, 0.1918, 0]], "relaxed_in": "r²SCAN", "starting_structure": "an ordered model of a disordered alloy, made by putting other elements into a structure from the Materials Project or the Crystallography Open Database and relaxing it with the learned potential PET-OMat"}, "values": {"energy_to_exchange_two_nearby_atoms_eV": 0.0}, "ground_state": {"method": "r²SCAN", "program": "dft", "energy_above_hull_meV_per_atom": 0, "magnetic_order": "ferromagnetic"}, "notes_on_the_results": {"notes": ["The cheapest pair is Ir1–Ru (3.15 Å), whose exchange takes 0.00 eV.", "The mean distance to the atoms that were nearest to each site goes from 1.98 to 1.97 Å with Ru on Ir1's site (6 O) and from 1.98 to 1.98 Å with Ir on Ru's site (6 O).", "The exchanged atoms' moments: Ru +0.5 μB, against +0.5 on its own site. Each is counted in a sphere whose size follows the atom's shortest bond, so part of a change can come from that. It changes the crystal's net moment by −0.84 μB.", "A learned potential (PET-OMat) gave DFT its first guesses, and found no other low minimum by pushing the atoms around this pair, leaving aside any in which it goes back. Also relaxed: Ir2–Ru (3.54 Å), 0.01 eV higher."]}, "run_times": {"this_property": ["The learned potential PET-OMat, relaxations of a supercell with an antisite pair (96 atoms, 2 defect positions): 61 s on 16 vCPUs (AMD EPYC).", "r²SCAN relaxation in a fixed cell, with its SCF unconverged, 2 runs (96 atoms, 3×3×3 k-mesh, spin-polarised): 40 min and 82 min (2 steps) on 16 vCPUs (AMD EPYC).", "r²SCAN relaxation in a fixed cell, 2 runs (96 atoms, 3×3×3 k-mesh, spin-polarised, 4 steps): 50 to 81 min each on 32 vCPUs (AMD EPYC).", "r²SCAN single point, with its SCF unconverged (96 atoms, 3×3×3 k-mesh, spin-polarised): 35 min on 16 vCPUs (AMD EPYC).", "r²SCAN single point, 2 runs (96 atoms, 3×3×3 k-mesh, spin-polarised): 22 to 44 min each on 32 vCPUs (Intel Xeon).", "r²SCAN single point, 6 runs (spin-polarised): from 22 s (12 atoms, 1,536 k-points) to 3.9 min (96 atoms, 3×3×3 k-mesh) on 16 vCPUs (AMD EPYC), summing to 18 min.", "r²SCAN single point (12 atoms, 6×6×6 k-mesh, spin-polarised): 34 s on 4 vCPUs (Intel Xeon).", "r²SCAN single point, 2 runs (96 atoms, 192 k-points, spin-polarised): 8.5 to 11 min each on 32 vCPUs (AMD EPYC).", "r²SCAN relaxation in a fixed cell (96 atoms, 3×3×3 k-mesh, spin-polarised, 4 steps): 4.0 min on 16 vCPUs (AMD EPYC).", "Together these used 163 vCPU-hours.", "Its runs, timed or not, include those on the perfect crystal."]}}